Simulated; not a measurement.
{"subject": "A step of wet etching: the Ge–H bond of Ge(OH)₃–H, attacked in water by HF₂⁻, with 3 further water molecules", "context": "The molecule can be a dissolved product of etching. The etchant is met in buffered and dilute HF. Clusters and etchants are crossed systematically, so this needn't be a workable etch, and one step's rate isn't a film's etch rate.", "cluster_smiles": "[OH][Ge:1]([OH])([OH])[H:2]", "etchant_smiles": "[F-:3].F", "numbered_atoms": "1 is the centre, 2 leaves it, and 3 or an atom like it attacks. Protons on N, O, S and halogens are free to move, so the names are of the starting forms.", "total_charge": -1, "method": {"search": "A learned potential (OrbMol-v2), with a correction for the solvent that we fitted to DFT, searched at random for the complexes, intermediates and saddles, with protons passing directly or by way of the other molecules. It kept only paths on which the named etchant breaks the named bond, though a water may bind the centre too, and which leave the cluster's other bonds whole. So an attack by another of the molecules, on another bond or on a capping group may be faster. Most of that search ran on a quicker network that we taught to copy the potential, which then refined the lowest. All structures are closed shells, so no path by way of radicals, or of the solid's own electrons and holes, was searched.", "structures_and_vibrations": "B3LYP-D4 in PySCF, in a C-PCM continuum of water with SMD's radii (but at least 2 Å for metals), then converged the lowest candidates, followed each saddle downhill to both its ends by relaxations in short steps, and gave the vibrations, by differences of its forces. Its basis is def2-SVP on H to F, and def2-TZVP on heavier atoms without the main groups' f functions, with diffuse functions on N, chalcogens and halogens. Every structure, vibration and energy here is from DFT or beyond. ", "energies": "Final energies are single points by PySCF, in the def2-TZVPD basis with density fitting, in SMD's continuum of water at 25 °C, with SMD18's radii for Br and I and at least 2 Å for each metal. Elements past Kr have def2's scalar-relativistic core potentials, and there is no other relativity, no spin–orbit coupling and no counterpoise correction. The second continuum is C-PCM, with 1.2 times the van der Waals radii (1.32 Å for H, and at least 2.4 Å for metals) and no surface tensions. The values in a vacuum are on the same structures. There most ions with two or more negative charges don't bind their last electrons, which only the basis holds in. CCSD(T) is a composite estimate of its basis limit in a vacuum, with ωB97M-V's solvation energy added: Hartree–Fock in quadruple zeta, MP2's correlation extrapolated from triple and quadruple zeta (both by PySCF), and Psi4's DLPNO-CCSD(T) less its local MP2 in triple zeta, with its normal cut-offs, but for a tight one on pairs and looser ones on triples. The bases are jun-cc-pV(n+d)Z for H, B to F and Al to Cl, cc-pwCVnZ for the d block, and aug-cc-pwCVnZ less its highest diffuse shell for the heavier p block, with core potentials from Cu on. The d block's outer cores and the heavier p block's d shells are correlated, and other cores are frozen. On 14 small reactions of ours, the local approximation was 0.014 eV (0.6% of their mean size) from canonical CCSD(T) on average, and at most 0.04 eV (3%), and bound every complex a little too weakly.", "charges_and_bond_orders": "Charges, Wiberg's bond orders (both in intrinsic atomic orbitals) and frontier levels are ωB97M-V's in SMD. Atoms are numbered by their lines in that point's own structure, and angles are in degrees.", "free_energies": "A free energy adds to each method's energy the zero-point and thermal terms of a rigid rotor and harmonic oscillator, with Grimme's free-rotor entropy for soft modes, at 1 mol/L. Each state is the lowest arrangement that was found for it, with no symmetry number or entropy of conformers, so values are for one bond. Changes of conformer and of hydrogen bonds, the moves of protons away from an intermediate's centre or within the reactants' and products' complexes, and a metal's uptake of water are all taken to be fast.", "barriers_and_rates": "The barrier is the largest rise in free energy along the path, from the separate reactants, their complex, or any intermediate that is reached before that rise's top. B3LYP-D4, with estimated thermal terms, judges which minima off the path are so reached. But where such a minimum seemed deep enough to raise the barrier, and its way in lay within about 30 kJ/mol of that top, ωB97M-V at 25 °C settles it for all methods. Every method's barrier is along the path that is lowest by ωB97M-V, which needn't be its own lowest. Rates are Eyring's, with no tunnelling or recrossing. The continuum is that of pure water at 25 °C at every temperature, which is a rough stand-in for a hot or concentrated bath, and its own entropy is counted in the energy. Bringing molecules together costs a gas's entropy here, so a barrier from the separate reactants probably grows too fast with temperature, by roughly 15 kJ/mol in 100 K, and these rates give no reliable activation energy."}, "known_errors": "These calculations missed their check against measurements, in every method. On 31 measured rates of molecules in water, ωB97M-V's barriers are 13 kJ/mol (17%) off on average, which is over a hundredfold in rate. It orders 49 of 53 clearly different pairs of molecules' rates rightly, but its differences are about as far off as the measured ones are large. Against 19 etch rates of Si, Ge and their compounds, each taken as one site's barrier, it's 27 kJ/mol (30%) off, and orders only 16 of 21 clear pairs rightly, so it doesn't predict selectivities. Its 22 activation energies are 30 kJ/mol (51%) too low on average. No molecule tested an oxidation, fluoride's attack on Si, or any bond of Si or Ge but Si–O, and nothing tested HfO₂, ZrO₂, a low-k film or any III–V compound but AlN. For bonds of Ge, ωB97M-V rightly makes SiGe slower than Si in TMAH, but with a barrier 40 kJ/mol (46%) too high. That of Ge in H₂O₂ is 57 (83%) too high, which wrongly makes it slower than Si there, though it really etches far faster. In our own tests, three new searches in place of the one, with an earlier and less thorough way of following them up, moved 102 barriers by 4 kJ/mol (6%) on average, 13 of them by over 10, and by at most 26. Converging and vibrating the structures again in a triple-zeta basis on every atom moved 21 smaller cases' barriers by 1.2 kJ/mol (1.4%) on average, and by at most 4. The forces leave out the grid's response. Adding it, on a finer grid, moved 34 structures' free energies by 0.3 kJ/mol on average (0.4% of a typical barrier), and by at most 3.", "separate_reactants": {"about": "The zero of every level is the cluster alone at 1 mol/L, and the etchant together with its waters at 1 mol/L, each in the continuum. The etchant's waters are arranged as in a further search, for forms with fewer hydrogen bonds, whose softer vibrations lower the free energy. ", "cluster": {"centre": "Ge2", "centre's_charge": 1.52, "centre's_neighbours": [{"atoms": "Ge2–H6", "group": "H, which leaves", "length_ang": 1.523, "bond_order": 0.88, "charge": -0.11}, {"atoms": "Ge2–O1", "group": "OH", "length_ang": 1.789, "bond_order": 0.76, "charge": -0.88, "hydrogen_bonds_accepted": 0, "angle_from_the_leaving_atom": 116}, {"atoms": "Ge2–O3", "group": "OH", "length_ang": 1.794, "bond_order": 0.77, "charge": -0.89, "hydrogen_bonds_accepted": 0, "angle_from_the_leaving_atom": 107}, {"atoms": "Ge2–O4", "group": "OH", "length_ang": 1.79, "bond_order": 0.76, "charge": -0.89, "hydrogen_bonds_accepted": 0, "angle_from_the_leaving_atom": 115}], "highest_filled_eV": -11.353, "lowest_empty_eV": 0.874}, "etchant_with_its_waters": {"molecules": "HF₂⁻ + 3 H₂O", "highest_filled_eV": -11.33, "imaginary_modes_counted_as_real_per_cm": ["52i"]}}, "mechanism": "associative: the centre takes a new group, and the bond breaks afterwards", "lowest_path_found": [{"point": "the reactants' complex", "molecules": "GeH₄O₃ + HF₂⁻ + 3 H₂O", "free_energy_at_25_C_kJ_per_mol": {"ωB97M-V": 22.4, "PBE0-D3(BJ)": 15.1, "r²SCAN-D4": 11.2, "LC-ωPBE-D3(BJ)": 26.5, "CCSD(T)": 27.0, "ωB97M-V in C-PCM": 11.5}, "energy_without_thermal_terms_by_ωB97M-V_kJ_per_mol": -56.1, "centre": "Ge2", "centre's_charge": 1.47, "centre's_neighbours": [{"atoms": "Ge2–H5", "group": "H, which leaves", "length_ang": 1.521, "bond_order": 0.91, "charge": -0.1}, {"atoms": "Ge2–O1", "group": "OH", "length_ang": 1.787, "bond_order": 0.78, "charge": -0.92, "hydrogen_bonds_accepted": 0, "angle_from_the_leaving_atom": 108}, {"atoms": "Ge2–O3", "group": "OH", "length_ang": 1.792, "bond_order": 0.77, "charge": -0.91, "hydrogen_bonds_accepted": 0, "angle_from_the_leaving_atom": 109}, {"atoms": "Ge2–O4", "group": "OH", "length_ang": 1.79, "bond_order": 0.78, "charge": -0.91, "hydrogen_bonds_accepted": 0, "angle_from_the_leaving_atom": 109}]}, {"point": "saddle 1", "what": "Between the two ends of its descents, Ge2–F7 forms.", "unstable_mode_per_cm": "32i", "that_mode_mostly_changes": ["Ge2–F7"], "free_energy_at_25_C_kJ_per_mol": {"ωB97M-V": 43.0, "PBE0-D3(BJ)": 44.5, "r²SCAN-D4": 36.9, "LC-ωPBE-D3(BJ)": 50.5, "CCSD(T)": 51.8, "ωB97M-V in C-PCM": 29.2}, "energy_without_thermal_terms_by_ωB97M-V_kJ_per_mol": -27.2, "centre": "Ge2", "centre's_charge": 1.48, "centre's_neighbours": [{"atoms": "Ge2–H5", "group": "H, which leaves", "length_ang": 1.52, "bond_order": 0.88, "charge": -0.1}, {"atoms": "Ge2–O1", "group": "OH", "length_ang": 1.804, "bond_order": 0.72, "charge": -0.86, "hydrogen_bonds_accepted": 1, "angle_from_the_leaving_atom": 115}, {"atoms": "Ge2–O3", "group": "OH", "length_ang": 1.803, "bond_order": 0.74, "charge": -0.86, "hydrogen_bonds_accepted": 1, "angle_from_the_leaving_atom": 108}, {"atoms": "Ge2–O4", "group": "OH", "length_ang": 1.8, "bond_order": 0.74, "charge": -0.87, "hydrogen_bonds_accepted": 1, "angle_from_the_leaving_atom": 118}, {"atoms": "Ge2–F7", "group": "F", "length_ang": 2.621, "bond_order": 0.1, "charge": -0.68, "hydrogen_bonds_accepted": 1, "angle_from_the_leaving_atom": 79}], "other_imaginary_modes_counted_as_real_per_cm": ["6i"]}, {"point": "intermediate 1", "what": "an adduct", "molecules": "GeH₄O₃F⁻ + HF + 3 H₂O", "free_energy_at_25_C_kJ_per_mol": {"ωB97M-V": 37.3, "PBE0-D3(BJ)": 36.3, "r²SCAN-D4": 26.6, "LC-ωPBE-D3(BJ)": 44.1, "CCSD(T)": 52.3, "ωB97M-V in C-PCM": 18.8}, "energy_without_thermal_terms_by_ωB97M-V_kJ_per_mol": -40.0, "centre": "Ge2", "centre's_charge": 1.49, "centre's_neighbours": [{"atoms": "Ge2–H5", "group": "H, which leaves", "length_ang": 1.529, "bond_order": 0.86, "charge": -0.14}, {"atoms": "Ge2–O1", "group": "OH", "length_ang": 1.824, "bond_order": 0.69, "charge": -0.86, "hydrogen_bonds_accepted": 1, "angle_from_the_leaving_atom": 123}, {"atoms": "Ge2–O3", "group": "OH", "length_ang": 1.825, "bond_order": 0.69, "charge": -0.85, "hydrogen_bonds_accepted": 1, "angle_from_the_leaving_atom": 122}, {"atoms": "Ge2–O4", "group": "OH", "length_ang": 1.91, "bond_order": 0.54, "charge": -0.83, "hydrogen_bonds_accepted": 1, "angle_from_the_leaving_atom": 92}, {"atoms": "Ge2–F6", "group": "F", "length_ang": 1.93, "bond_order": 0.42, "charge": -0.69, "hydrogen_bonds_accepted": 0, "angle_from_the_leaving_atom": 90}]}, {"point": "saddle 2", "what": "Between the two ends of its descents, Ge2–H5 breaks and H14 moves from F7 to H5.", "unstable_mode_per_cm": "644i", "that_mode_mostly_changes": ["F7–H14", "Ge2–H5", "H5–H14"], "free_energy_at_25_C_kJ_per_mol": {"ωB97M-V": 122.2, "PBE0-D3(BJ)": 115.7, "r²SCAN-D4": 94.1, "LC-ωPBE-D3(BJ)": 131.4, "CCSD(T)": 140.8, "ωB97M-V in C-PCM": 111.1}, "energy_without_thermal_terms_by_ωB97M-V_kJ_per_mol": 49.3, "centre": "Ge2", "centre's_charge": 1.69, "centre's_neighbours": [{"atoms": "Ge2–H5", "group": "H₂, which leaves", "length_ang": 1.924, "bond_order": 0.3, "charge": -0.23}, {"atoms": "Ge2–O1", "group": "OH", "length_ang": 1.778, "bond_order": 0.78, "charge": -0.89, "hydrogen_bonds_accepted": 0, "angle_from_the_leaving_atom": 88}, {"atoms": "Ge2–O3", "group": "OH", "length_ang": 1.795, "bond_order": 0.74, "charge": -0.87, "hydrogen_bonds_accepted": 0, "angle_from_the_leaving_atom": 85}, {"atoms": "Ge2–O4", "group": "OH", "length_ang": 1.801, "bond_order": 0.72, "charge": -0.85, "hydrogen_bonds_accepted": 1, "angle_from_the_leaving_atom": 91}, {"atoms": "Ge2–F6", "group": "F", "length_ang": 1.812, "bond_order": 0.54, "charge": -0.63, "hydrogen_bonds_accepted": 0, "angle_from_the_leaving_atom": 176}], "other_changing_bonds": [{"atoms": "H5–H14", "length_ang": 0.958, "bond_order": 0.49}, {"atoms": "F7–H14", "length_ang": 1.237, "bond_order": 0.32}]}, {"point": "the products' complex", "molecules": "GeH₃O₃F₂⁻ + H₂ + 3 H₂O", "free_energy_at_25_C_kJ_per_mol": {"ωB97M-V": -23.4, "PBE0-D3(BJ)": -9.5, "r²SCAN-D4": -33.6, "LC-ωPBE-D3(BJ)": -10.0, "CCSD(T)": -10.5, "ωB97M-V in C-PCM": -37.0}, "energy_without_thermal_terms_by_ωB97M-V_kJ_per_mol": -79.4, "centre": "Ge2", "centre's_charge": 1.8, "centre's_neighbours": [{"atoms": "Ge2–H5", "group": "H₂, which leaves", "length_ang": 3.736, "bond_order": 0, "charge": -0.0}, {"atoms": "Ge2–O1", "group": "OH", "length_ang": 1.795, "bond_order": 0.74, "charge": -0.88, "hydrogen_bonds_accepted": 0}, {"atoms": "Ge2–O3", "group": "OH", "length_ang": 1.804, "bond_order": 0.7, "charge": -0.85, "hydrogen_bonds_accepted": 1}, {"atoms": "Ge2–O4", "group": "OH", "length_ang": 1.804, "bond_order": 0.7, "charge": -0.85, "hydrogen_bonds_accepted": 1}, {"atoms": "Ge2–F6", "group": "F", "length_ang": 1.87, "bond_order": 0.46, "charge": -0.62, "hydrogen_bonds_accepted": 1}, {"atoms": "Ge2–F7", "group": "F", "length_ang": 1.852, "bond_order": 0.49, "charge": -0.65, "hydrogen_bonds_accepted": 0}]}], "barrier": {"at_25_C_kJ_per_mol": {"ωB97M-V": 122.2, "PBE0-D3(BJ)": 115.7, "r²SCAN-D4": 94.1, "LC-ωPBE-D3(BJ)": 131.4, "CCSD(T)": 140.8, "ωB97M-V in C-PCM": 111.1}, "range_over_the_methods_kJ_per_mol": 46.7, "that_range_as_percent_of_ωB97M-V's_barrier": 38, "by_ωB97M-V_it_runs": "from the separate reactants to saddle 2", "its_parts_by_ωB97M-V_kJ_per_mol": {"energy_in_a_vacuum": -15.6, "the_continuum": 64.9, "zero_point_energy": 9.3, "thermal_enthalpy": -7.4, "minus_T_times_entropy": 71.0}, "the_same_rise_by_the_structures'_B3LYP-D4_kJ_per_mol": 132.5}, "rates": [{"celsius": 25, "barrier_by_ωB97M-V_kJ_per_mol": 122.2, "log10_of_the_rate_per_second_with_1_mol_per_L_of_etchant": {"ωB97M-V": -8.6, "PBE0-D3(BJ)": -7.5, "r²SCAN-D4": -3.7, "LC-ωPBE-D3(BJ)": -10.2, "CCSD(T)": -11.9, "ωB97M-V in C-PCM": -6.7}, "log10_of_the_dilute_rate_constant_from_the_separate_reactants_by_ωB97M-V_L_per_mol_s": -8.6}, {"celsius": 80, "barrier_by_ωB97M-V_kJ_per_mol": 134.5, "log10_of_the_rate_per_second_with_1_mol_per_L_of_etchant": {"ωB97M-V": -7.0, "PBE0-D3(BJ)": -6.1, "r²SCAN-D4": -2.9, "LC-ωPBE-D3(BJ)": -8.4, "CCSD(T)": -9.8, "ωB97M-V in C-PCM": -5.4}}], "other_minima": [{"point": "intermediate 2", "what": "an adduct", "molecules": "GeH₅O₃F + F⁻ + 3 H₂O", "free_energy_at_25_C_kJ_per_mol": {"ωB97M-V": 30.0, "PBE0-D3(BJ)": 30.6, "r²SCAN-D4": 18.3, "LC-ωPBE-D3(BJ)": 39.0, "CCSD(T)": 45.6, "ωB97M-V in C-PCM": 18.8}, "energy_without_thermal_terms_by_ωB97M-V_kJ_per_mol": -56.5, "centre": "Ge2", "centre's_charge": 1.51, "centre's_neighbours": [{"atoms": "Ge2–H5", "group": "H, which leaves", "length_ang": 1.523, "bond_order": 0.87, "charge": -0.13}, {"atoms": "Ge2–O1", "group": "OH", "length_ang": 1.783, "bond_order": 0.78, "charge": -0.9, "hydrogen_bonds_accepted": 0, "angle_from_the_leaving_atom": 121}, {"atoms": "Ge2–O3", "group": "OH₂", "length_ang": 2.127, "bond_order": 0.33, "charge": -0.73, "hydrogen_bonds_accepted": 0, "angle_from_the_leaving_atom": 85}, {"atoms": "Ge2–O4", "group": "OH", "length_ang": 1.811, "bond_order": 0.71, "charge": -0.85, "hydrogen_bonds_accepted": 1, "angle_from_the_leaving_atom": 122}, {"atoms": "Ge2–F6", "group": "F", "length_ang": 1.859, "bond_order": 0.49, "charge": -0.66, "hydrogen_bonds_accepted": 0, "angle_from_the_leaving_atom": 95}]}], "net_reaction": {"about": "That bond's reaction with the neutral reagent, between separate molecules in the continuum with no explicit water, each at 1 mol/L but for water, which is pure. Against eight measured equilibria, ωB97M-V's net reactions are 28 kJ/mol (109%) too favourable for the four in which HF replaces a borate's OH, and 6 (47%) off on average for the rest. Against the NBS tables (Wagman et al., J. Phys. Chem. Ref. Data 11, Suppl. 2, 1982), ωB97M-V in SMD hydrates a lone HF 14 kJ/mol (43%) too weakly, and a water 4 kJ/mol (16%) too strongly, which by itself makes the side with HF too high.", "smiles": "F + [OH][GeH]([OH])[OH] >> [H][H] + [OH][Ge]([OH])([OH])[F]", "free_energy_at_25_C_kJ_per_mol": {"ωB97M-V": -36.8, "PBE0-D3(BJ)": -30.9, "r²SCAN-D4": -46.0, "LC-ωPBE-D3(BJ)": -34.2, "CCSD(T)": -32.6, "ωB97M-V in C-PCM": -42.1}, "energy_without_thermal_terms_by_ωB97M-V_kJ_per_mol": -30.7}, "other_saddles_or_held_points": {"about": "These are the structures' own B3LYP-D4 energies, with no thermal terms, above the reactants' complex. None is on the paths above.", "list": [{"between": ["intermediate 2", "a side reaction's product"], "is_a_saddle": true, "energy_kJ_per_mol": 45.5, "changing_bonds_ang": ["Ge–O 2.95", "Ge–F 2.94"]}, {"between": ["intermediate 2", "an adduct"], "is_a_saddle": true, "energy_kJ_per_mol": 49.3, "changing_bonds_ang": ["Ge–F 2.48"]}, {"between": ["the reactants' complex", "intermediate 2"], "is_a_saddle": true, "energy_kJ_per_mol": 51.3, "changing_bonds_ang": ["Ge–F 2.64", "O–H 1.39", "F–H 1.02"]}, {"between": ["the reactants' complex", "an adduct"], "is_a_saddle": true, "energy_kJ_per_mol": 88.5, "changing_bonds_ang": ["Ge–O 2.21", "O–H 1.14", "F–H 1.24", "O–H 1.12", "O–H 1.29"]}, {"between": ["the reactants' complex", "an adduct"], "is_a_saddle": true, "energy_kJ_per_mol": 88.5, "changing_bonds_ang": ["Ge–O 2.20", "O–H 1.14", "F–H 1.39", "F–H 1.24", "O–H 1.12", "O–H 1.29", "O–H 1.05"]}, {"between": ["an adduct", "an adduct"], "is_a_saddle": true, "energy_kJ_per_mol": 89.7, "changing_bonds_ang": ["Ge–O 2.03", "F–H 1.21", "O–H 1.14"]}, {"between": ["the reactants' complex", "an adduct"], "is_a_saddle": true, "energy_kJ_per_mol": 94.8, "changing_bonds_ang": ["Ge–F 2.42", "Ge–F 2.06", "F–H 1.39", "O–H 1.05"]}, {"between": ["the products' complex", "an adduct"], "is_a_saddle": true, "energy_kJ_per_mol": 133.2, "changing_bonds_ang": ["Ge–H 1.77", "H–H 0.96", "O–H 1.29"]}]}, "starts_in_the_search": 8630, "series": ["Ge–H, with OH or SiH₃ on the centre, in which what changes is the number of SiH₃ groups on the centre", "Ge–H, with OH or GeH₃ on the centre, in which what changes is the number of GeH₃ groups on the centre", "Ge(OH)₃–H with each etchant"], "structures_ang": {"the separate cluster": ["O 0.919 1.041 0.982", "Ge -0.116 0.253 -0.247", "O 0.685 -1.227 -0.869", "O -1.485 -0.182 0.819", "H 1.737 1.402 0.603", "H -0.473 1.106 -1.458", "H 0.963 -1.829 -0.159", "H -2.231 -0.564 0.329"], "the reactants' complex": ["O -0.503 1.559 1.922", "Ge -0.844 -0.165 2.245", "O -1.944 -0.822 0.993", "O 0.676 -1.110 2.269", "H -1.515 -0.263 3.607", "F 2.885 0.534 -0.643", "F 1.821 -1.450 -0.128", "O -1.051 1.025 -2.304", "O -0.530 -1.465 -1.284", "O 0.667 2.162 -0.448", "H -0.063 1.736 1.046", "H -1.472 -1.076 0.162", "H 1.096 -1.220 1.380", "H 2.417 -0.381 -0.412", "H -1.966 1.227 -2.054", "H -0.911 0.092 -2.011", "H 0.390 -1.525 -0.914", "H -0.696 -2.301 -1.744", "H 1.489 1.637 -0.545", "H 0.057 1.803 -1.136"], "saddle 1": ["O -0.179 -0.860 0.984", "Ge -0.464 -0.967 -0.794", "O 1.121 -0.463 -1.490", "O -1.518 0.388 -1.334", "H -0.786 -2.359 -1.312", "F -4.657 -0.476 1.330", "F -2.756 -1.405 0.398", "O 1.461 1.349 1.479", "O 3.346 -0.355 0.199", "O 0.693 2.340 -1.035", "H -1.041 -1.044 1.402", "H 1.160 0.519 -1.518", "H -2.391 0.262 -0.924", "H -3.796 -0.897 0.908", "H 0.779 0.642 1.450", "H 2.257 0.874 1.157", "H 2.593 -0.551 -0.406", "H 3.468 -1.165 0.717", "H 0.948 2.115 -0.108", "H -0.236 2.052 -1.103"], "intermediate 1": ["O -0.582 -0.569 1.590", "Ge 0.919 0.447 1.384", "O 2.013 -0.050 0.011", "O -0.003 1.663 0.234", "H 1.303 1.564 2.355", "F 1.847 -0.838 2.484", "F -1.006 3.597 1.179", "O 0.984 -1.489 -2.085", "O -1.819 0.793 -1.697", "O -1.442 -1.749 -0.772", "H -0.378 -1.293 2.205", "H 2.680 -0.662 0.363", "H -0.612 1.295 -0.449", "H -0.563 2.728 0.766", "H 1.384 -0.958 -1.351", "H 1.561 -2.262 -2.178", "H -1.831 -0.158 -1.420", "H -2.692 1.138 -1.455", "H -0.592 -1.808 -1.268", "H -1.171 -1.388 0.105"], "saddle 2": ["O -1.795 0.743 -0.149", "Ge -0.954 -0.010 -1.523", "O -1.818 -1.134 -2.624", "O 0.829 0.195 -1.675", "H -0.708 -1.565 -0.416", "F -1.278 1.391 -2.625", "F 1.423 -1.924 -0.044", "O 1.579 -0.048 1.931", "O 1.680 2.134 0.157", "O -1.121 -0.258 2.300", "H -1.578 0.324 0.724", "H -1.820 -2.036 -2.265", "H 1.294 -0.533 -1.212", "H 0.213 -1.757 -0.238", "H 1.648 0.773 1.392", "H 1.631 -0.768 1.263", "H 1.369 1.552 -0.575", "H 0.943 2.743 0.315", "H -0.134 -0.160 2.255", "H -1.404 0.339 3.009"], "the products' complex": ["O -2.262 -1.868 1.591", "Ge -1.396 -0.620 0.633", "O -0.265 0.527 1.446", "O -1.588 -0.554 -1.160", "H -0.773 2.814 -0.699", "F 0.045 -1.784 0.381", "F -2.825 0.534 0.875", "O 2.046 1.130 -0.009", "O 0.627 0.691 -2.414", "O 2.710 -1.600 -0.040", "H -1.720 -2.671 1.646", "H -0.747 1.325 1.715", "H -2.358 -0.005 -1.379", "H -0.155 0.241 -2.028", "H 1.240 0.999 0.540", "H 2.462 0.240 -0.002", "H 1.175 0.907 -1.627", "H 3.165 -1.953 0.740", "H -1.135 3.385 -0.350", "H 1.754 -1.739 0.140"], "intermediate 2": ["O -0.756 -1.790 0.226", "Ge -2.010 -0.615 -0.249", "O -0.871 0.087 -1.903", "O -1.777 1.075 0.358", "H -3.059 -0.959 -1.298", "F -3.087 -1.072 1.197", "F 1.476 0.848 -1.717", "O 1.898 -1.349 -0.333", "O 2.107 0.061 2.111", "O 0.856 1.965 0.597", "H 0.163 -1.596 -0.091", "H -0.888 -0.557 -2.628", "H -2.244 1.176 1.203", "H 0.108 0.407 -1.823", "H 1.838 -0.543 -0.907", "H 2.073 -0.980 0.561", "H 1.625 0.792 1.642", "H 1.468 -0.292 2.747", "H -0.093 1.707 0.589", "H 1.175 1.634 -0.282"]}, "run_times": ["search by a learned potential (OrbMol-v2) plus a model of solvation, 2 runs (12 to 20 atoms): 333 to 955 s each on 16 vCPUs (AMD EPYC).", "convergence of saddles, with the descents to their ends, by B3LYP-D4 in C-PCM water, in PySCF, 13 runs (20 atoms): 36 to 655 s each on 8 vCPUs (AMD EPYC, Intel Xeon).", "relaxation of the lowest candidates by B3LYP-D4 in C-PCM water, in PySCF, 4 runs (20 atoms): 211 to 301 s each on 8 vCPUs (AMD EPYC, Intel Xeon).", "vibrations by B3LYP-D4 in C-PCM water, in PySCF, 6 runs (20 atoms): 304 to 422 s each on 16 vCPUs (AMD EPYC, Intel Xeon).", "def2-TZVPD single points in PySCF, in four functionals in SMD water, and in ωB97M-V also in C-PCM and a vacuum, 12 runs (2 to 20 atoms): 5 to 512 s each on 4 vCPUs (AMD EPYC, Intel Xeon).", "search by a learned potential (OrbMol-v2) plus a model of solvation, 4 runs (2 to 8 atoms): 11 to 183 s each on 4 vCPUs (AMD EPYC).", "relaxation of the lowest candidates by B3LYP-D4 in C-PCM water, in PySCF, 5 runs (2 to 12 atoms): 12 to 110 s each on 4 vCPUs (AMD EPYC).", "vibrations by B3LYP-D4 in C-PCM water, in PySCF, 5 runs (2 to 12 atoms): 4 to 189 s each on 4 vCPUs (AMD EPYC)."]}